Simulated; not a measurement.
{"formula": "Tl2HgUCl6", "space_group": "P1", "property": "band gap", "method": {"name": "HSE06, without phonons or spin–orbit coupling", "program": "dft", "known_error": "We have no test on such magnets, and in our tests on four magnetic dioxides of actinides HSE06 missed the measured gap by 0.3 eV on average."}, "notes": ["The least direct gap is taken within one spin.", "Spin–orbit coupling, which is left out, may narrow this gap.", "In our tests on 202 insulators with thallium, it took 0.15 eV off the gap in the median, and up to 1.0.", "Coordinates of k are in the reciprocal axes of the conventional cell.", "The remaining notes are on the crystal's structure and ground state.", "The ground state's moments on uranium are the spins alone, without the orbital moments that spin–orbit coupling brings. The real moments on uranium, and their order, may be quite different, or they may vanish.", "An order of f orbitals can distort a crystal far more here than it really does.", "r²SCAN+U can choose the wrong magnetic order, or give one to a crystal that really has none."], "caution": "The crystal's structure or ground state is in some doubt; see the notes after the results.", "structure": {"cell": {"a": 7.297, "b": 7.462, "c": 8.415, "alpha": 67.25, "beta": 67.31, "gamma": 68.4}, "sites": [["Tl", "1a", 0, 0, 0], ["Tl", "1a", 0.4014, 0.4424, 0.5947], ["Hg", "1a", 0.155, 0.1486, 0.5293], ["U", "1a", 0.6363, 0.6237, 0.0425], ["Cl", "1a", 0.0224, 0.6496, 0.8674], ["Cl", "1a", 0.2489, 0.6192, 0.2315], ["Cl", "1a", 0.4995, 0.9697, 0.8246], ["Cl", "1a", 0.6268, 0.8039, 0.2601], ["Cl", "1a", 0.6657, 0.4213, 0.8351], ["Cl", "1a", 0.7586, 0.2801, 0.2729]], "relaxed_in": "r²SCAN+U (U = 1 eV on uranium)", "starting_structure": "a calculated one from the Alexandria database"}, "values": {"band_gap_eV": 2.95, "gap_type": "indirect, but nearly direct", "valence_top_at": "zone-boundary point k = (0.5, 0, 0)", "conduction_bottom_at": "zone-boundary point k = (0.5, 0.5, 0)", "least_direct_gap_eV": 2.97, "least_direct_gap_at": "zone-boundary point k = (0.5, 0, 0)", "band_gap_with_spin_orbit_eV": null, "sizes_of_the_largest_moments_within_atomic_spheres_μB": {"U": 1.86}}, "ground_state": {"method": "r²SCAN+U", "program": "dft", "energy_above_hull_meV_per_atom": 54, "band_gap_eV": 1.72, "band_gap_with_spin_orbit_eV": 1.59, "magnetic_order": "ferromagnetic", "kind_of_order_is_decided_in_this_method": false}, "notes_on_the_results": {"notes": ["Both edges belong to the majority spin.", "HSE06 with spin–orbit coupling isn't set up here for magnets. The change that the coupling makes in r²SCAN+U would leave a gap of 2.82 eV, but what it does to this partly filled shell there needn't hold in HSE06.", "The remaining notes are on the crystal's structure and ground state.", "The crystal's relaxation moved far from the starting structure.", "The crystal's relaxation began in space group R3 with 10 atoms in the primitive cell, and didn't keep that symmetry.", "The magnetic order is undecided, since the lowest states are too close to rank with confidence. The spins lie 7.3 Å or more apart and hardly couple, so they would be paramagnetic at all but the lowest temperatures."]}, "run_times": {"this_property": ["HSE06 single point with band energies, 2 runs (10 atoms, 3×3×3 k-mesh, bands at 11 k-points, spin-polarised): 36 to 54 min each on 16 vCPUs (Intel Xeon).", "PBEsol+U single point, with its SCF unconverged (10 atoms, 8 k-points, spin-polarised): 98 s on 4 vCPUs (Intel Xeon).", "PBEsol+U single point, 2 runs (10 atoms, 8 k-points, spin-polarised): 21 s to 3.0 min each on 4 vCPUs (Intel Xeon).", "PBEsol+U search for the lowest filling of the orbitals (10 atoms, 8 k-points, spin-polarised, light settings): 4.4 min on 4 vCPUs (Intel Xeon).", "Together these used 25 vCPU-hours."]}}